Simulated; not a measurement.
{"formula": "Tb2Ni2Al", "space_group": "Immm", "property": "electric field gradients and quadrupole couplings", "method": {"name": "r²SCAN", "program": "our DFT code", "known_error": "In our tests on 74 crystals, 83 quadrupole couplings of various elements lay typically 10% from the measured ones, and within 25% four times in five, though small ones can be far off."}, "notes": ["The gradients are for atoms at rest. Vzz is the tensor's principal value of largest size. A coupling is the size of eQVzz/h, for the isotope's tabulated quadrupole moment Q (Stone, IAEA, INDC(NDS)-0833, 2021).", "The gradient at Ni is less sure than the known error says. In our repeats of gradients over 0.3 × 10²¹ V/m² that passed our other checks, our DFT code's and VASP's sizes differed by over a quarter at 17 of 48 sites of Ni and 12 of 44 of Ir, against 4% of all others.", "In our tests on five metals of lanthanides with 4f in the core, each relaxed in both codes, our DFT code's and VASP's gradients at atoms other than the lanthanide and Pt differed by up to a quarter, and small ones and their asymmetries by more.", "Any hyperfine field from the 4f moments of Tb is left out.", "The remaining notes are on the crystal's structure and ground state.", "Tb is calculated as trivalent, with its 4f electrons held in the core, so their moment and levels are left out. Its PAW file is pslibrary's, regenerated with an added f projector that was set by agreement with VASP."], "caution": "Some of these results are doubtful; see the notes after them.", "structure": {"cell": {"a": 4.171, "b": 5.369, "c": 8.31}, "sites": [["Tb", "4i", 0, 0, 0.298], ["Ni", "4g", 0, 0.2651, 0], ["Al", "2b", 0, 0.5, 0.5]], "relaxed_in": "r²SCAN", "starting_structure": "a calculated one from the Materials Project"}, "values": {"sites": {"Tb": {"Vzz_1e21_V_per_m2": null}, "Ni": {"Vzz_1e21_V_per_m2": 5.13, "asymmetry": 0.1, "isotope": "61Ni", "quadrupole_coupling_size_MHz": 20.1, "highest_NQR_line_MHz": 10.1}, "Al": {"Vzz_1e21_V_per_m2": 1.88, "asymmetry": 0.62, "Vzz_axis": "along c", "isotope": "27Al", "quadrupole_coupling_size_MHz": 6.67, "highest_NQR_line_MHz": 1.88}}}, "ground_state": {"method": "r²SCAN", "program": "our DFT code", "energy_above_hull_meV_per_atom": 0, "magnetic_order_without_4f_moments": "none"}, "notes_on_the_results": {"notes": ["In 10²¹ V/m², Vzz comes out as +9.29 (asymmetry 0.33) at Tb. That isn't given as a value, since the 4f electrons are frozen as a round shell, which leaves out their own gradient.", "By Löwdin's projections, Al's p orbital along the axis of Vzz holds 0.86 electrons, and the two across it 0.89 each on average. These counts move charge from anions to cations, so they compare only between sites with like neighbours, and to about 0.03 electron. In our tests an imbalance of under 0.2 electron followed the gradient poorly.", "At Ni, a coarser mesh of k-points may change the gradient by up to a quarter, or by 0.04 × 10²¹ V/m² where it is small.", "The remaining notes are on the crystal's structure and ground state.", "Learned potentials relaxed some other structures of this formula and put them higher, and DFT didn't calculate them, so one may still be lower."]}, "run_times": {"this_property": ["Our DFT code, r²SCAN single point with electric field gradients (5 atoms, 4,320 k-points): 11 s on 16 vCPUs (AMD EPYC).", "Our DFT code, r²SCAN single point with electric field gradients (5 atoms, 2,025 k-points): 26 s on 4 vCPUs (AMD EPYC).", "Our DFT code, r²SCAN single point (5 atoms, 1,152 k-points): 14 s on 4 vCPUs (AMD EPYC).", "Together these used 5.6 vCPU-minutes."]}}